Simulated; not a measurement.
{"material": "a (100) superlattice of rutile TiO₂ and SnO₂, with 5 and 1 planes of cations in turn, stress-free", "wanted": "its energy against competing phases", "series": ["a (hkl) superlattice of rutile TiO₂ and SnO₂, with 5 and 1 planes of cations in turn, stress-free: the layers' plane changes", "a (100) superlattice of rutile TiO₂ and SnO₂, stress-free: the number of planes of each changes", "a (100) superlattice of rutile TiO₂ and another oxide, with 5 and 1 planes of cations in turn, stress-free: that oxide changes"], "method": "Plane-wave PAW DFT in VASP 6.6.1 (a patched build, r10), at 0 K and without spin, in a neutral periodic cell, Ti₁₀Sn₂O₂₄. It has a cutoff of 600 eV, mostly the GW potentials, a correction for Pulay stress, and 18 k-points, moved a quarter of a step off Γ. The learned potential PET-MAD searched for distortions from 34 shaken starts, and PBEsol relaxed its lowest 2 minima and went on from the lowest. Each functional relaxed the atoms and the lattice itself, and went on downhill wherever a vibration at Γ was unstable, alone or with a strain, whose stiffness was taken from the learned potential. So only distortions with this cell's period were tried. Each other phase has its own search and relaxations, in a cell and on a k-mesh of its own. HSE06's energies are for the r²SCAN+rVV10 structures, as PBEsol's on a fine k-mesh plus the hybrid's change from it on a coarse one.", "definitions": "A formula unit is that of the undoped host, TiO₂, with its share of any added or missing atoms. Energies have no zero-point or thermal part, and no surfaces. A cell's framework is the bonds of the cations on Ti's sites, up to 1.3 times each one's mean length. The cell counts as its phase while it keeps most of the ideal framework's bonds, gains few others, and keeps roughly its shape, so it may be tilted, distorted, or rebuilt around a dopant. Coordinations are Hoppe's effective ones. Other compounds of these elements, which weren't tried, may lie lower.", "known_errors": ["Against measurements, where the first method is judged by marks that were set beforehand.", "The enthalpy from undoped rutile to anatase, brookite and α-PbO₂-type TiO₂, in r²SCAN+rVV10, PBEsol, the LDA and HSE06: 3 changes are off by 169%, 287%, 240% and 305% of their mean size (mark 50%); the sign is right in 0, 0, 0 and 0 of 3 (mark 100%). That misses.", "No superlattice has a check against measurements.", "No energy of splitting has a check against measurements.", "In four cases, finer k-meshes moved these energies by up to 1.5 meV per formula unit (6% of that difference), and HSE06's by up to 4 meV (1% of that one).", "The learned potential slightly favours polar forms. Of the first 135 cells that were searched again from another seed, two ended lower, by 1 and 4 meV per formula unit. "], "a_formula_unit_could_split_into": {"rutile TiO₂": 0.833, "rutile SnO₂": 0.167}, "its energy over the compounds into which it could split, in meV per formula unit": {"r²SCAN+rVV10": 36.5, "PBEsol": 38.2, "LDA": 40.4, "HSE06": 37.4, "methods_agree_on_the_sign": "yes"}, "each_phase_in_r²SCAN+rVV10": {"rutile": {"space_group": "P2/m", "a_b_c_A": [4.618, 4.61, 2.991], "volume_per_formula_unit_A3": 31.84, "mean_bond_A_and_coordination": {"Ti": [1.96, 6.0], "Sn": [2.037, 6.0]}, "framework's_bonds": {"ideal": 72, "lost": 0, "new": 0}, "largest_shift_from_an_ideal_site_A": 0.1, "HSE06_gap_eV": 3.44}, "rutile TiO₂": {"space_group": "P4_2/mnm", "a_b_c_A": [4.584, 4.584, 2.951], "volume_per_formula_unit_A3": 31.0, "mean_bond_A_and_coordination": {"Ti": [1.954, 6.0]}, "framework's_bonds": {"ideal": 48, "lost": 0, "new": 0}, "largest_shift_from_an_ideal_site_A": 0.0, "HSE06_gap_eV": 3.4}, "rutile SnO₂": {"space_group": "P4_2/mnm", "a_b_c_A": [4.747, 4.747, 3.201], "volume_per_formula_unit_A3": 36.07, "mean_bond_A_and_coordination": {"Sn": [2.061, 6.0]}, "framework's_bonds": {"ideal": 48, "lost": 0, "new": 0}, "largest_shift_from_an_ideal_site_A": 0.01, "HSE06_gap_eV": 2.91}}, "run_times": ["a search with the learned potential PET-MAD, 3 runs (24 to 36 atoms): 56 to 150 s each on 16 vCPUs (AMD EPYC).", "PBEsol relaxation in VASP, 3 runs (36 atoms): 722 to 956 s each on 32 vCPUs (AMD EPYC).", "PBEsol forces on displaced atoms in VASP, 7 runs (36 atoms): 1,056 to 2,486 s each on 32 vCPUs (AMD EPYC, Intel Xeon).", "r²SCAN+rVV10 relaxation in VASP, 3 runs (36 atoms): 1,413 to 1,850 s each on 32 vCPUs (Intel Xeon).", "PBEsol permittivity and Born charges by perturbation theory in VASP, 2 runs (36 atoms): 2,403 to 2,694 s each on 32 vCPUs (AMD EPYC).", "r²SCAN+rVV10 forces on displaced atoms in VASP, 7 runs (36 atoms): 942 to 1,901 s each on 32 vCPUs (AMD EPYC).", "r²SCAN+rVV10 relaxation under constant forces in VASP (36 atoms): 1,406 s on 32 vCPUs (AMD EPYC).", "r²SCAN+rVV10 levels on a fine mesh in VASP (36 atoms): 662 s on 32 vCPUs (AMD EPYC).", "PBEsol relaxation under constant forces in VASP (36 atoms): 668 s on 32 vCPUs (AMD EPYC).", "PBEsol levels on a fine mesh in VASP, 2 runs (36 atoms): 349 to 402 s each on 32 vCPUs (AMD EPYC).", "LDA relaxation in VASP, 2 runs (36 atoms): 1,038 to 1,333 s each on 32 vCPUs (AMD EPYC, Intel Xeon).", "LDA forces on displaced atoms in VASP, 3 runs (36 atoms): 714 to 2,179 s each on 32 vCPUs (AMD EPYC, Intel Xeon).", "LDA permittivity and Born charges by perturbation theory in VASP (36 atoms): 5,353 s on 32 vCPUs (AMD EPYC).", "LDA relaxation under constant forces in VASP (36 atoms): 777 s on 32 vCPUs (AMD EPYC).", "LDA levels on a fine mesh in VASP (36 atoms): 359 s on 32 vCPUs (AMD EPYC).", "HSE06 single point in VASP, 3 runs (24 to 36 atoms): 648 to 1,851 s each on 32 vCPUs (AMD EPYC, Intel Xeon).", "dielectric-dependent hybrid single point in VASP (36 atoms): 1,628 s on 32 vCPUs (AMD EPYC).", "PBEsol relaxation in VASP, 6 runs (24 atoms): 154 to 585 s each on 16 vCPUs (AMD EPYC, Intel Xeon).", "PBEsol forces on displaced atoms in VASP, 9 runs (24 atoms): 512 to 931 s each on 16 vCPUs (AMD EPYC, Intel Xeon).", "r²SCAN+rVV10 relaxation in VASP, 3 runs (24 atoms): 811 to 1,492 s each on 16 vCPUs (AMD EPYC).", "PBEsol permittivity and Born charges by perturbation theory in VASP, 2 runs (24 atoms): 1,226 to 1,533 s each on 16 vCPUs (AMD EPYC).", "r²SCAN+rVV10 forces on displaced atoms in VASP, 4 runs (24 atoms): 730 to 854 s each on 16 vCPUs (Intel Xeon).", "LDA relaxation in VASP, 2 runs (24 atoms): 320 to 877 s each on 16 vCPUs (AMD EPYC).", "LDA forces on displaced atoms in VASP, 2 runs (24 atoms): 286 to 532 s each on 16 vCPUs (AMD EPYC, Intel Xeon).", "PBEsol levels on a fine mesh in VASP, 2 runs (24 atoms): 229 to 295 s each on 16 vCPUs (AMD EPYC, Intel Xeon)."]}